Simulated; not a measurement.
{"formula": "RbCoInF6", "space_group": "C2/c", "property": "refractive index and optical absorption", "method": {"name": "r²SCAN+U by independent particles, moved to HSE06's gap, without excitons, local fields, phonons or spin–orbit coupling", "program": "dft", "known_error": "We have no test on magnets, and in our tests on 54 other crystals with direct gaps over 1.2 eV, it missed the refractive index measured below the gap by 3% on average."}, "notes": ["In a magnet one shift for all transitions is crude, and those within an ion's own shell, which colour many such crystals, are missing.", "Spin–orbit coupling, which is left out, may change the gap and this spectrum.", "The onsets share the error of HSE06's gap. In our tests on 44 magnetic insulators of 3d metals, HSE06 missed the measured gap, mostly an edge of absorption, by 0.7 eV on average, and was usually too wide.", "The remaining notes are on the crystal's structure and ground state.", "In our tests on five chlorides and bromides, the gap in r²SCAN with a U was up to 1.5 eV too narrow. We have tested no fluoride, whose gap may be several eV too narrow.", "r²SCAN+U can choose the wrong magnetic order, or give one to a crystal that really has none.", "With a U, an order of the d orbitals can distort a crystal far more than it really does."], "structure": {"cell": {"a": 10.68, "b": 10.855, "c": 7.417, "beta": 133.61}, "sites": [["Rb", "4e", 0, 0.3169, 0.25], ["Co", "4a", 0, 0, 0], ["In", "4c", 0.25, 0.25, 0], ["F", "4e", 0, 0.0588, 0.25], ["F", "4e", 0, 0.6727, 0.25], ["F", "8f", 0.1865, 0.1338, 0.1465], ["F", "8f", 0.1881, 0.1311, 0.7317]], "relaxed_in": "r²SCAN+U (U = 2.3 eV on Co)", "starting_structure": "a calculated one from the Alexandria database"}, "values": {"refractive_index_at_long_wavelengths": 1.44, "electronic_permittivity": 2.08, "refractive_index_at_589_nm": 1.45, "refractive_index_at_589_nm_by_polarisation": {"nearly perpendicular to the bc plane": 1.44, "along b": 1.45, "at 3° from c": 1.46}, "birefringence_at_long_wavelengths": 0.019, "birefringence_at_589_nm": 0.02, "abbe_number": 61, "onset_of_direct_absorption_at_1_per_μm_eV": 5.25, "onset_above_band_gap_eV": 1.63, "onset_of_direct_absorption_at_10_per_μm_eV": 7.0, "direct_absorption_at_589_nm_per_μm": 0, "efficiency_of_an_ideal_solar_cell_0.5_μm_thick_by_direct_absorption_percent": 0.0}, "ground_state": {"method": "r²SCAN+U", "program": "dft", "energy_above_hull_meV_per_atom": 33, "magnetic_order": "antiferromagnetic"}, "notes_on_the_results": {"notes": ["Every transition is moved up by 0.82 eV, which makes the least direct gap 3.62 eV, as in HSE06. That is also its band gap.", "The transition across r²SCAN+U's least direct gap, at Γ, is forbidden or nearly so: its Kane energy 2|p|²/m is under 0.01 eV. No transition at that point up to 3.0 eV higher has a mean Kane energy of 1 eV.", "Direct absorption that is under 1 per μm, but can still matter in a thick piece, begins at the least direct gap of 3.62 eV.", "Some polarisation reaches 1 per μm at 4.65 eV, and at 5.48 eV all of them do, a spread of 0.83 eV. The first polarisation lies along b and the last at 14° from c, 90° apart. In between, the strongest absorption falls back to 0.92 per μm, at 4.98 eV.", "Up to 11 eV, the mean ε₂, smoothed by 0.1 eV, has peaks of 0.90 at 7.9 eV, 0.97 at 9.4 eV and 1.1 at 10.1 eV.", "The remaining notes are on the crystal's structure and ground state.", "The crystal's structure is within 0.1 Å of space group Imma.", "The crystal's relaxation began in space group Imma with 18 atoms in the primitive cell, and didn't keep that symmetry."]}, "run_times": {"this_property": ["HSE06 single point with band energies (18 atoms, 3×3×3 k-mesh, bands at 6 k-points, spin-polarised): 2.8 min on 16 vCPUs (Intel Xeon).", "r²SCAN+U single point with independent-particle optics (18 atoms, 5×5×5 k-mesh, 154 bands, k·p interpolation between the k-points, spin-polarised): 2.5 min on 16 vCPUs (Intel Xeon).", "r²SCAN+U single point with independent-particle optics (18 atoms, 5×5×5 k-mesh, 1 k-point for the optics, 41 empty bands, spin-polarised): 2.2 min on 16 vCPUs (Intel Xeon).", "Together these used 2.0 vCPU-hours."]}}